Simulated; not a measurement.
{"formula": "Ba4Co3NbO12", "space_group": "P1", "property": "effective masses", "method": {"name": "r²SCAN+U without spin–orbit coupling or phonons, as the bare bands' conductivity masses, averaged over each edge's carriers at 300 K", "program": "The DFT code and BoltzTraP2 26.3.1"}, "notes": ["A carrier's mass is the harmonic mean over directions.", "The distance to the next band is the least at one k-point, among the states within 0.1 eV of the edge.", "The moments are held in their order, which a real crystal may have lost at 300 K. Another order, even of nearly the same energy, can halve or double a heavy mass.", "Values are capped at 50 mₑ. A heavier mass is only rough, and the interpolation's noise can make it far too light.", "These masses can depend strongly on the U, and with the same U two codes differed by a quarter in one of our tests. Real carriers in such a crystal may hop as small polarons, which are left out.", "The remaining notes are on the crystal's structure and ground state.", "In our tests on oxides, the gap in r²SCAN with a U missed measured ones by 0.5 eV on average, and was about as often too wide as too narrow.", "r²SCAN+U can choose the wrong magnetic order, or give one to a crystal that really has none.", "With a U, an order of the d orbitals can distort a crystal far more than it really does."], "caution": "Some of these results are doubtful; see the notes after them.", "structure": {"cell": {"a": 5.66, "b": 5.664, "c": 9.822, "alpha": 73.47, "beta": 89.92, "gamma": 60.08}, "sites": [["Ba", "1a", 0, 0, 0], ["Ba", "1a", 0.1548, 0.6912, 0.4669], ["Ba", "1a", 0.5828, 0.8343, 0.7511], ["Ba", "1a", 0.7429, 0.517, 0.2251], ["Co", "1a", 0.2805, 0.4366, 0.847], ["Co", "1a", 0.3731, 0.2558, 0.1128], ["Co", "1a", 0.461, 0.0816, 0.377], ["Nb", "1a", 0.8696, 0.261, 0.6086], ["O", "1a", 0.0349, 0.4954, 0.9772], ["O", "1a", 0.0762, 0.8477, 0.734], ["O", "1a", 0.0808, 0.3484, 0.7368], ["O", "1a", 0.1596, 0.1786, 0.4912], ["O", "1a", 0.2703, 0.0256, 0.2412], ["O", "1a", 0.2714, 0.4618, 0.2393], ["O", "1a", 0.4698, 0.4933, 0.9791], ["O", "1a", 0.472, 0.0557, 0.9826], ["O", "1a", 0.5708, 0.3488, 0.7377], ["O", "1a", 0.6618, 0.1775, 0.4924], ["O", "1a", 0.6634, 0.673, 0.4939], ["O", "1a", 0.7105, 0.0233, 0.2427]], "relaxed_in": "r²SCAN+U (U = 2.3 eV on Co)", "starting_structure": "a guess, made by putting other elements into another crystal's structure, and relaxing or resizing it with learned potentials"}, "values": {"electron_mass_mₑ": "over 50", "electron_masses_by_direction_mₑ": {"at 12° from the normal to the bc plane": 43, "at 8° from b": "over 50", "at 3° from the normal to the ab plane": "over 50"}, "electron_density_of_states_mass_mₑ": 19, "effective_density_of_conduction_states_at_300_K_per_cm3": 2.1e+21, "distance_to_the_next_conduction_band_of_its_spin_eV": 0.15, "hole_mass_mₑ": 5.1, "hole_masses_by_direction_mₑ": {"at 5° from b": 1.9, "at 23° from the normal to the bc plane": 24, "at 13° from the normal to the ab plane": 40}, "hole_density_of_states_mass_mₑ": 7.8, "effective_density_of_valence_states_at_300_K_per_cm3": 5.5e+20, "distance_to_the_next_valence_band_of_its_spin_eV": 0.05}, "ground_state": {"method": "r²SCAN+U", "program": "dft", "energy_above_hull_meV_per_atom": 0, "magnetic_order": "antiferromagnetic"}, "notes_on_the_results": {"notes": ["Electrons: 42.8 mₑ at 12° from the normal to the bc plane, 93 at 8° from b and 980 at 3° from the normal to the ab plane, with a harmonic mean of 85. Their density-of-states mass, with all bands and valleys, is 19.0 mₑ. At the edge's own wavevector, the next band of its spin lies 0.17 eV higher. Among the states within 0.1 eV of the edge, that vertical distance falls to about 0.15 eV.", "The gap of these bands, 1.32 eV, is well under HSE06's, 2.51, but HSE06 can overstate the gaps of such compounds, so either may be the nearer.", "The magnetic cell is twice as large as the crystal's primitive cell. That folds the bands, so the next band can be the same one, brought from another wavevector.", "The remaining notes are on the crystal's structure and ground state.", "The crystal's structure is within 0.1 Å of space group R3m.", "The crystal's relaxation began in space group R-3m with 20 atoms in the primitive cell, and didn't keep that symmetry."], "on_the_method": {"known_error": "We have no test on magnets or on bands as narrow as its electrons' and holes', whose masses depend strongly on the functional and the U, and whose real carriers often hop as small polarons."}}, "run_times": {"this_property": ["r²SCAN+U single point with band energies, 9 runs (40 atoms, 84 k-points, spin-polarised): from 2.6 min (bands at 2 k-points) to 6.2 min (bands at 160 k-points) on 16 vCPUs (AMD EPYC), summing to 42 min.", "BoltzTraP2, band interpolation and Boltzmann transport (40 atoms, 24 bands, 428 irreducible k-points): 10 s on 4 vCPUs (Intel Xeon).", "Together these used 11 vCPU-hours."]}}